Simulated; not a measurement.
{"formula": "Zr4SbAs2P", "space_group": "P-6m2", "property": "relaxed structure and formation energy", "method": {"name": "r²SCAN", "program": "dft", "known_error": "On compounds other than oxides and halides in our tests, it missed measured formation enthalpies by 0.06 eV per atom and volumes by 1.6% on average. Its competing phases and elements may have used any of our builds. Put on one zero, their energies agreed within 0.13 meV per atom in nine of ten, but about one magnetic run in fifty ended in another state."}, "notes": ["A learned potential took the relaxation's first steps, and DFT finished it. No distortion of lower symmetry was looked for, except any that an order of spins or orbitals brings, so the crystal may be unstable against one.", "The values with spin–orbit coupling rest on a further run, with no atom moved. All the others leave it out.", "The hull is built from a list of measured and predicted phases of these elements, in the same method. Most of those were relaxed by a learned potential and then loosely by DFT, which in a few left the potential's cell as it was.", "In our tests the cohesive energies of 22 transition metals missed by 0.4 eV per atom on average, and a compound carries its elements' errors in proportion.", "The states at the Fermi level are averaged over about 0.1 eV.", "A label such as Zr1 counts that element's sites, in the structure's order.", "Our list of phases has no other structure of this formula, so none was compared."], "values": {"formation_energy_eV_per_atom": -1.25, "energy_above_hull_meV_per_atom": 69, "cohesive_energy_eV_per_atom": 5.55, "band_gap_eV": 0.0, "states_at_fermi_level_per_eV_per_atom": 0.28, "unenhanced_sommerfeld_coefficient_mJ_per_K2_per_mol_of_atoms": 0.67, "density_g_per_cm3": 6.59, "volume_Å3_per_atom": 21.02, "magnetic_order": "none", "formation_energy_with_spin_orbit_eV_per_atom": -1.251, "band_gap_with_spin_orbit_eV": 0.0, "states_at_fermi_level_with_spin_orbit_per_eV_per_atom": 0.28, "dimensions_of_bonding": 3, "is_polar": false, "nearest_neighbours_Å": {"Zr–As": 2.67, "Zr–P": 2.76, "Zr–Sb": 2.95}, "neighbours": {"Zr1": "3 As at 2.69 Å, 3 P at 2.76 Å and 4 Zr (1 at 3.27 and 3 at 3.72 Å) [ZrAs₃P₃ octahedron]", "Zr2": "3 As at 2.67 Å, 3 Sb at 2.95 Å and 3 Zr at 3.72 Å", "Sb": "6 Zr at 2.95 Å [trigonal prism]", "As": "6 Zr (3 at 2.67 and 3 at 2.69 Å)", "P": "6 Zr at 2.76 Å"}, "shortest_distances_of_other_pairs_Å": {"Sb–Sb": 3.84}, "lowest_mixture_of_other_formulas": [{"formula": "Zr2AsP", "space_group": "P6_3/mmc", "share_of_atoms": 0.5, "formation_energy_eV_per_atom": -1.499, "structure_is_by_analogy": true}, {"formula": "Zr2SbAs", "space_group": "P6_3/mmc", "share_of_atoms": 0.5, "formation_energy_eV_per_atom": -1.138, "structure_is_by_analogy": true}], "energy_above_that_mixture_meV_per_atom": 69}, "structure": {"cell": {"a": 3.844, "c": 13.14}, "sites": [["Zr", "2g", 0, 0, 0.3755], ["Zr", "2h", "1/3", "2/3", 0.1479], ["Sb", "1a", 0, 0, 0], ["As", "2i", "2/3", "1/3", 0.2603], ["P", "1d", "1/3", "2/3", 0.5]], "relaxed_in": "r²SCAN", "before_relaxation": {"source": "a calculated one from the Open Quantum Materials Database", "space_group": "P-6m2", "cell": {"a": 3.845, "c": 13.218}, "sites": [["Zr", "2g", 0, 0, 0.376], ["Zr", "2h", "1/3", "2/3", 0.1482], ["Sb", "1a", 0, 0, 0], ["As", "2i", "2/3", "1/3", 0.2608], ["P", "1d", "1/3", "2/3", 0.5]]}}, "notes_on_the_results": {"notes": ["Through its 3 As and 3 P, Zr1 shares a face with 1 Zr, edges with 9 Zr, and corners with 9 Zr (Zr–P/As–Zr 133 to 179°). Through its 3 As, Zr2 shares edges with 3 Zr, and corners with 9 Zr (Zr–As–Zr 92 to 179°). That count leaves out Sb.", "The formation energy is relative to ω-Zr (lower in r²SCAN than its usual form), rhombohedral Sb, black As (not its usual form) and black P (measured enthalpies usually start from red P or else from white P, which lies higher).", "No lower state came from starting with parallel spins.", "Its electrons could fill whole bands, but these overlap the next by at least 0.90 eV."]}, "run_times": {"relaxation_and_ground_state": ["The learned potential PET-MAD, first guess at the structure, which DFT may not use (8 atoms): 20 s on 4 vCPUs (AMD EPYC).", "r²SCAN single point, 5 runs (8 atoms): from 10 s (243 k-points, light settings) to 24 s (676 k-points) on 4 vCPUs (Intel Xeon), summing to 86 s.", "r²SCAN relaxation (8 atoms, 300 k-points, 4 steps): 21 s on 4 vCPUs (Intel Xeon).", "r²SCAN single point with band energies (8 atoms, 300 k-points, bands at 123 k-points): 37 s on 4 vCPUs (Intel Xeon).", "r²SCAN single point with density of states (8 atoms, 192 k-points, 1,536-point k-mesh for the density of states): 25 s on 4 vCPUs (Intel Xeon).", "r²SCAN+SOC single point with density of states (8 atoms, 192 k-points, 1,536-point k-mesh for the density of states): 27 s on 16 vCPUs (Intel Xeon).", "Together these used 20 vCPU-minutes."]}}